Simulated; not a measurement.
{"fragment": "Al(CH3CH(CH2)CH3)2I", "formula": "AlC8H18I", "abbreviations": {"CH3CH(CH2)CH3": "isobutyl, C4H9"}, "face": "η₂-CuAl(001)", "about": "Part of a network of reactions for the thermal atomic layer deposition of CuAl on itself. The slab was cut from the crystal at rev-vdW-DF2's lattice (a = 12.064, b = 4.085, c = 6.914 Å), and is 11.3 Å thick, with its lowest 70% of atoms held and Al and Cu outermost. That cell is monoclinic, with β = 124.9°. In rev-vdW-DF2 it had the lowest surface energy of 43 endings of 6 low-index faces that aren't polar, each in its smallest cell, at chemical potentials midway between those of the film's equilibria with its two neighbouring solids. In rev-vdW-DF2's tests of this slab with Cl, CO and an adatom, a finer k-mesh than the energies' moved an energy of adsorption by up to 0.02 eV (1.6%), a wider cell (where the site was the same) by 0.01 eV (1.1%), and more held layers by 0.05 eV (3.6%), where the percentages are of those energies' mean size. The film is taken to be this form of the crystal, though it may grow in another, or be amorphous.", "method": "Plane-wave PAW DFT. rev-vdW-DF2 made the structures and vibrations, from starts that learned potentials proposed, and r²SCAN+rVV10, optB88-vdW and RPBE are single points on those structures. optB88-vdW is close kin to rev-vdW-DF2, so their agreement shows little, and RPBE has no dispersion, so it binds large fragments too weakly. A star marks what is adsorbed. Each fragment is alone in its cell on a clean face, where a film that grows is crowded and rough. Energies are electronic, with no zero-point energy unless they say so. The slab is Al72Cu66, with its lowest 96 atoms held, in a cell of 1.48 nm² by 30 Å, with a dipole correction. Its k-mesh is 2×2 shifted for structures and 3×3 shifted for energies, which are extrapolated from a Gaussian smearing of 0.2 eV. Each energy had a search for lower electronic states. rev-vdW-DF2's also tested for a magnet, and the other methods have spin only where it found one. Free molecules and solids were relaxed in rev-vdW-DF2 too, in cells and meshes of their own, and each method has one cutoff for them and the slab. Atoms count as bonded within 1.22 times the sum of their covalent radii plus 0.1 Å, and hollows of different stacking aren't told apart. Wavenumbers are with the slab held still, so by the reduced mass the stretch of a bond to one of its atoms is too low, by up to about half where that atom is much the lighter.", "search": "The learned potential PET-MAD relaxed 112 starts, which were made by docking it at random sites. It then tried 96 changes to the lowest. Another learned potential relaxed 144 more starts. DFT relaxed 4 of the proposed structures.", "known_errors": ["Against 9 binding energies of H, O and small molecules on Ru, Rh and Ir, derived from measurements, the mean absolute error was 0.33 eV (29% of the mean size) in rev-vdW-DF2, 0.49 (43%) in r²SCAN+rVV10, 0.33 (29%) in optB88-vdW and 0.29 (25%) in RPBE. In rev-vdW-DF2, all of them were too strong. RPBE's error is mostly that of NH₃ and two alkanes, which it binds too weakly or not at all. In rev-vdW-DF2, 7 differences between them of over 0.2 eV (0.61 on average) were 25% off, and 100% had the right sign. So rev-vdW-DF2 missed our pass mark (0.2 eV and 25%, with differences under 50% off and 85% right in sign). Trends between faces are barely tested. No measured case had a halogen, a precursor or a large ligand, or was on Mo or a compound.", "In all 26 whole reactions that were checked against tabulated enthalpies (of metal halides, carbonyls and RuO₄), all four methods put the way from the gaseous precursor to the film too far uphill, by a mean 1.6 to 1.9 eV a molecule (47% to 57% of the mean size). Their spread doesn't show this error, and how it's shared among the steps is unknown.", "A random 75 early fragments were searched again, about three times as hard and from another seed. In rev-vdW-DF2 that found a state over 0.1 eV lower (3% of a mean formation energy) in 6 of them, by at most 0.8 eV. The larger ones among them had had about 50 to 65 starts on PET-MAD, where later ones have 112."], "first_starts_that_became_something_else_on_PET-MAD": {"Al(CH3CH(CH2)CH3)2* + I*": 1}, "adsorption_energy_eV": {"reaction": "Al(CH3CH(CH2)CH3)2I(g) → Al(CH3CH(CH2)CH3)2I*", "rev-vdW-DF2": -1.97, "r²SCAN+rVV10": -2.15, "optB88-vdW": -2.09, "RPBE": -0.4, "range": "1.75 eV, 106% of their mean size (0.18 eV without RPBE)", "signs": "agree"}, "formation_energy_eV": {"reaction": "Al(solid) + 8 CH4(g) + HI(g) → Al(CH3CH(CH2)CH3)2I* + 7.5 H2(g)", "rev-vdW-DF2": 2.13, "r²SCAN+rVV10": 2.55, "optB88-vdW": 1.79, "RPBE": 4.94, "range": "3.15 eV, 110% of their mean size (0.76 eV without RPBE)", "signs": "agree"}, "desorption": {"about": "Whole, by detailed balance with an ideal gas, assuming that every collision sticks with no barrier, on 15 sites a nm². It may react sooner. The adsorbate's atoms vibrate harmonically on a rigid slab, with imaginary modes and those under 50 cm⁻¹ raised to that, which understates the entropy of what is loosely bound.", "°C": [200, 300, 400], "rev-vdW-DF2_zero_point_change_on_adsorbing_eV": -0.01, "free_energy_of_adsorption_at_10_Pa_eV": {"rev-vdW-DF2": [-0.48, -0.18, 0.12], "r²SCAN+rVV10": [-0.67, -0.36, -0.06], "optB88-vdW": [-0.6, -0.3, 0.0]}, "log10_rate_constant_per_s": {"rev-vdW-DF2": [-1.5, 2.1, 4.5], "r²SCAN+rVV10": [-3.4, 0.5, 3.1], "optB88-vdW": [-2.7, 1.0, 3.6], "range": [1.9, 1.6, 1.4]}, "unbound_at_this_structure_or_too_weakly_bound_for_a_rate_in": ["RPBE"]}, "in_rev-vdW-DF2": {"bonded": "Al to 1 Al and 1 Cu; C to 1 Al; I to 1 Al", "bonds_to_the_slab_Å": {"Al1–Cu(s)": [2.36], "Al1–Al(s)": [2.71], "C2–Al(s)": [2.15], "I28–Al(s)": [2.81]}, "own_bonds_Å": {"Al1–C2": 2.35, "C2–C5": 1.55, "C5–C7": 1.53, "C5–C11": 1.53, "Al1–C15": 1.98, "C15–C18": 1.54, "C18–C20": 1.53, "C18–C24": 1.53, "Al1–I28": 2.76}, "bader_charge_e": -0.41, "bader_charges_e": {"Al1": 1.93, "C2": -0.79, "C5": 0.08, "C7": 0.01, "C11": 0.02, "C15": -0.67, "C18": 0.08, "C20": 0.02, "C24": 0.01, "I28": -0.75}, "work_function_eV": {"clean": 4.1, "with_it": 3.94}, "d_band_centre_of_the_bonded_atoms_when_clean_eV": -3.42, "largest_move_of_a_slab_atom_Å": 0.31, "wavenumbers_cm-1": "30 41 43 55 57 75 77 80 84 94 127 145 166 178 191 234 241 252 262 269 297 341 368 378 392 416 505 577 631 650 792 799 891 895 925 929 937 940 990 1004 1040 1055 1140 1147 1151 1173 1182 1220 1289 1293 1295 1307 1343 1345 1350 1363 1368 1386 1423 1426 1433 1434 1445 1445 1448 1449 2774 2822 2827 2897 2903 2907 2919 2923 2926 2947 2957 2969 2985 2988 2989 2994 2996 2997", "poses_and_their_eV_above_it_on_the_structures_mesh": [["Al to 1 Al and 1 Cu; C to 1 Al; I to 1 Al", 0.0], ["Al to 1 Cu; I to 1 Al", 0.02], ["Al to 1 Al and 1 Cu; C to 1 Al; I to 1 Al", 0.06], ["Al to 1 Al and 1 Cu; I to 2 Al", 0.07]], "structure_Å": "Al1 0.00 0.00 2.17; C2 -1.16 -2.04 2.30; H3 -1.06 -1.43 3.23; H4 -2.23 -1.90 2.05; C5 -0.92 -3.48 2.80; H6 -0.97 -4.16 1.92; C7 0.46 -3.65 3.42; H8 0.63 -4.70 3.71; H9 1.26 -3.37 2.71; H10 0.56 -3.03 4.32; C11 -2.03 -3.91 3.77; H12 -2.02 -3.27 4.67; H13 -1.89 -4.95 4.09; H14 -3.02 -3.82 3.30; C15 1.38 0.03 3.59; H16 0.93 0.23 4.58; H17 1.80 -0.99 3.64; C18 2.51 1.04 3.31; H19 2.87 0.88 2.27; C20 3.71 0.82 4.24; H21 4.11 -0.21 4.14; H22 3.42 0.97 5.29; H23 4.53 1.52 4.01; C24 2.02 2.48 3.41; H25 1.18 2.67 2.71; H26 2.82 3.20 3.17; H27 1.64 2.70 4.42; I28 -2.23 1.46 2.88; Cu(s) 0.36 0.51 -0.10; Al(s) -0.42 -1.90 0.28; Al(s) -1.67 1.96 0.17"}, "run_times": ["a search for a fragment's poses with the learned potential PET-MAD (166 atoms): 1,712 s on 16 vCPUs (AMD EPYC).", "relaxations with a learned potential, and not DFT (166 atoms): 41 s on one shared H100.", "rev-vdW-DF2 relaxation of a slab, 5 runs (138 to 166 atoms): 83 to 2,792 s each on 16 vCPUs (AMD EPYC, Intel Xeon).", "rev-vdW-DF2 single point on a slab, with a search for lower electronic states, 3 runs (138 to 166 atoms): 58 to 1,042 s each on 16 vCPUs (AMD EPYC, Intel Xeon).", "r²SCAN+rVV10 single point on a slab, with a search for lower electronic states, 2 runs (138 to 166 atoms): 294 to 311 s each on 16 vCPUs (AMD EPYC).", "optB88-vdW single point on a slab, with a search for lower electronic states, 2 runs (138 to 166 atoms): 238 to 471 s each on 16 vCPUs (Intel Xeon).", "RPBE single point on a slab, with a search for lower electronic states, 2 runs (138 to 166 atoms): 78 to 166 s each on 16 vCPUs (AMD EPYC, Intel Xeon).", "a run of the DFT code that needed more memory (166 atoms): 703 s on 16 vCPUs (AMD EPYC).", "rev-vdW-DF2 single point on a slab, with a search for lower electronic states (166 atoms): 377 s on 32 vCPUs (AMD EPYC).", "rev-vdW-DF2 force constants of an adsorbate by finite differences in the DFT code, 5 runs (166 atoms): 842 to 3,317 s each on 16 vCPUs (AMD EPYC, Intel Xeon)."]}